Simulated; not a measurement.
{"formula": "BaMoO4", "space_group": "Pnma", "property": "refractive index and optical absorption", "method": {"name": "r²SCAN by independent particles, moved to HSE06's gap, without excitons, local fields, phonons or spin–orbit coupling", "program": "dft", "known_error": "In our tests on 54 crystals with direct gaps over 1.2 eV, it missed the refractive index measured below the gap by 3% on average, while Abbe numbers were about a quarter too high, and absorption near the edge was often only half the measured."}, "notes": ["The onsets share the error of HSE06's gap. In our tests on 35 oxides of early transition metals to which it gave over 4 eV, HSE06's gap was always wider than the measured one, mostly an edge of absorption, by 1.0 eV on average.", "The remaining notes are on the crystal's structure and ground state.", "In a wide-gap oxide of Ti, V, Nb, Ta, Mo or W, the gap in r²SCAN is typically 0 to 15% below the measured edge of absorption, by our tests."], "caution": "The crystal's structure or ground state is in some doubt; see the notes after the results.", "structure": {"cell": {"a": 9.087, "b": 5.952, "c": 7.575}, "sites": [["Ba", "4c", 0.1812, 0.25, 0.1612], ["Mo", "4c", 0.0551, 0.25, 0.6866], ["O", "4c", 0.1896, 0.25, 0.5201], ["O", "4c", 0.3752, 0.25, 0.9008], ["O", "8d", 0.0764, 0.0057, 0.8179]], "relaxed_in": "r²SCAN", "starting_structure": "a guess, made by putting other elements into another crystal's structure, and relaxing or resizing it with learned potentials"}, "values": {"refractive_index_at_long_wavelengths": 1.92, "electronic_permittivity": 3.67, "refractive_index_at_589_nm": 1.95, "refractive_index_at_589_nm_by_polarisation": {"along a": 1.97, "along b": 1.95, "along c": 1.94}, "birefringence_at_long_wavelengths": 0.022, "birefringence_at_589_nm": 0.024, "abbe_number": 35, "onset_of_direct_absorption_at_1_per_μm_eV": 5.99, "onset_above_band_gap_eV": 0.1, "onset_of_direct_absorption_at_10_per_μm_eV": 6.08, "direct_absorption_at_589_nm_per_μm": 0, "efficiency_of_an_ideal_solar_cell_0.5_μm_thick_by_direct_absorption_percent": 0.0}, "ground_state": {"method": "r²SCAN", "program": "dft", "energy_above_hull_meV_per_atom": 41, "magnetic_order": "none"}, "notes_on_the_results": {"notes": ["Every transition is moved up by 1.09 eV, which makes the least direct gap 5.90 eV, as in HSE06. That is also its band gap, to within 0.02 eV.", "The transition across r²SCAN's least direct gap, at Γ, is weak: its Kane energy 2|p|²/m is 0.10 eV, as a mean over polarisations (0.00 along a, 0.31 along b and 0.00 along c). That is summed over the 2 transitions within about 0.03 eV of the lowest. The first transition at that point whose mean Kane energy is 1 eV or more lies 0.23 eV higher.", "Some polarisation reaches 1 per μm at 5.95 eV, and at 6.05 eV all of them do, a spread of 0.10 eV. By axis, it is first reached at 6.05 eV along a, 5.95 eV along b and 6.02 eV along c.", "Up to 13 eV, the mean ε₂, smoothed, has peaks of 7.6 at 6.4 eV, 6.8 at 9.4 eV and 4.5 at 10.7 eV.", "The remaining notes are on the crystal's structure and ground state.", "The crystal lies 41 meV per atom above another structure of this formula, a measured one (COD 2300459) in space group I4_1/a."]}, "run_times": {"this_property": ["HSE06 single point with band energies (24 atoms, 18 k-points, bands at 8 k-points): 44 s on 16 vCPUs (AMD EPYC).", "r²SCAN single point with independent-particle optics, 2 runs (24 atoms, 54 k-points): 36 s (1 k-point for the optics, 90 empty bands) and 16 min (123 empty bands) on 4 vCPUs (AMD EPYC).", "Together these used 79 vCPU-minutes."]}}